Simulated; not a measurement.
{"formula": "TiS2", "space_group": "P-3m1", "property": "spin–orbit splittings at the band edges", "method": {"name": "r²SCAN with spin–orbit coupling", "program": "dft", "known_error": "In our tests on 11 semiconductors with no atom heavier than tellurium, r²SCAN's split-off energies were typically 5% under the measured ones (in Carrier and Wei, arXiv:cond-mat/0403409), while its gaps are usually too narrow, and its spin splittings have had only one test against measurement (Sakano et al., arXiv:1205.3005)."}, "notes": ["The bands, and so the gap, were made self-consistent with spin–orbit coupling, with no atom moved.", "The crystal has an inversion, which with time reversal keeps every level twofold, so no band's spins are split."], "caution": "The crystal's structure or ground state is in some doubt; see the notes after the results.", "structure": {"cell": {"a": 3.411, "c": 5.74}, "sites": [["Ti", "1a", 0, 0, 0], ["S", "2d", "1/3", "2/3", 0.2448]], "relaxed_in": "r²SCAN+rVV10", "starting_structure": "a measured one from the Crystallography Open Database"}, "values": {"r²SCAN_gap_without_the_coupling_eV": 0.14, "r²SCAN_gap_with_the_coupling_eV": 0.11, "valence_top_at": "Γ", "conduction_bottom_at": "L", "valence_split_off_energy_eV": 0.11, "valence_spin_splitting_meV": 0, "valence_spin_splitting_coefficient_α_eV_Å": 0, "conduction_spin_splitting_meV": 0, "conduction_spin_splitting_coefficient_α_eV_Å": 0}, "measured": ["The measured band gap is 0.3 ± 0.1 eV, an indirect gap, at an unstated temperature, by angle-resolved photoemission, on a nearly stoichiometric sample, taken here to be of the form with space group P-3m1 (Barry et al., Journal of Physics C: Solid State Physics, 1983).", "Another published value of the band gap is 0.58 eV, an indirect gap, from Γ to L, at 10 K, by angle-resolved photoemission, on a single crystal, taken here to be of the form with space group P-3m1 (Cui et al., arXiv:1008.1146, 2010).", "A measured gap includes the effects of vibrations and of spin–orbit coupling, which usually narrow it, and an optical one is lower again by the exciton's binding. Where the gap is indirect, a value that isn't said to be direct or indirect may be the lowest direct gap.", "Measured: band gap 0.17 eV (1T).", "Measured: band gap 0.2 eV (approximate, degenerate semiconductor).", "Measured: optical gap 0.7 eV (C6, 298 K, Ti1+xS2, x near 0)."], "ground_state": {"method": "r²SCAN+rVV10", "program": "dft", "energy_above_hull_meV_per_atom": 0, "magnetic_order": "none"}, "notes_on_the_results": {"notes": ["Without the coupling, the valence edge at Γ has three levels within 142 meV. With it, the second pair of levels there lies 54 meV lower than the first, and the third 200 meV lower. That fits one threefold level which the crystal field has split, with a split-off energy of 110 meV, though the levels' orbitals weren't examined.", "Without the coupling, the conduction edge isn't a threefold level that lies clear of the other bands, so it gets no split-off energy.", "The remaining notes are on the crystal's structure and ground state.", "In r²SCAN+rVV10, a gap as narrow as this crystal's is often half the real one, or less."]}, "run_times": {"this_property": ["r²SCAN single point, 2 runs (3 atoms): 3 s (196 k-points) and 8 s (847 k-points) on 4 vCPUs.", "r²SCAN single point with band energies, 3 runs (3 atoms, 450 k-points): from 4 s (bands at 20 k-points) to 6 s (bands at 232 k-points) on 4 vCPUs, summing to 14 s.", "r²SCAN+SOC single point with band energies (3 atoms, 288 k-points, with a search for the band edges): 26 s on 4 vCPUs (Intel Xeon).", "Together these used 3.4 vCPU-minutes."]}}